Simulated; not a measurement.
{"series": "Ta in the voids of amorphous equal alloys of Zr", "what_changes": "the other metal", "about": "These values are gathered from the members' own records, and the series may have further members that aren't given here. A pair of members is compared in the methods that have both. The methods disagree on it if two put it in opposite orders, each by more than any stated margin, and it's otherwise too close to tell if one is within that margin. Signs are counted likewise. A percentage is null where the mean size is within the margin. Agreement between methods doesn't show that they're right.", "quantities": [{"quantity": "the mean solution energy of an extra atom that was put into a void, against its element, in eV", "methods_and_checks": ["Plane-wave PAW DFT, on paths that a learned potential proposed, in cells of 100 to 120 atoms that learned potentials quenched. The other methods are single points on them, and PBEsol's and RPBE's are scaled to their own volumes. This missed its check. In 16 scored cases in glasses of metals alone, the main method's mean barrier was on average 48% from the measured activation energy of diffusion (Hahn et al., 1987; Dörner and Mehrer, 1991; Sharma et al., 1994; Faupel et al., 2003; Rigoni et al., 2024), and too low in all, where our mark was 20%. So these single hops' barriers and rates shouldn't be taken for those of long-range diffusion. Changes between guests in one glass were off by a mean of 0.18 eV, or 65% of their measured size, and 8 of the 8 over 0.3 eV had the right sign. Ag's mean barrier in CuZr was 32% over a doubtful measurement that we had set aside beforehand. No solution energy was checked. Sites differ, so in nitrides and carbides a case's mean solution energy has a standard error of about 0.24 eV (34% of its typical size), and its mean barrier one of 0.23 eV (18%). In other hosts those are 0.16 eV (26%) and 0.18 eV (16%)."], "members": [{"member": "amorphous Co₅₀Zr₅₀"}, {"member": "amorphous Ni₅₀Zr₅₀", "note": "In 2 of 6 places it took a host atom's site.", "r²SCAN": 0.62, "PBEsol": 0.62, "RPBE": 0.66}, {"member": "amorphous Cu₅₀Zr₅₀", "note": "In 1 of 6 places it took a host atom's site.", "r²SCAN": 1.21, "PBEsol": 1.15, "RPBE": 1.12}]}, {"quantity": "the mean barrier of the lowest single hop that was found from where it came to rest, in eV", "methods_and_checks": ["Plane-wave PAW DFT, on paths that a learned potential proposed, in cells of 100 to 120 atoms that learned potentials quenched. The other methods are single points on them, and PBEsol's and RPBE's are scaled to their own volumes. This missed its check. In 16 scored cases in glasses of metals alone, the main method's mean barrier was on average 48% from the measured activation energy of diffusion (Hahn et al., 1987; Dörner and Mehrer, 1991; Sharma et al., 1994; Faupel et al., 2003; Rigoni et al., 2024), and too low in all, where our mark was 20%. So these single hops' barriers and rates shouldn't be taken for those of long-range diffusion. Changes between guests in one glass were off by a mean of 0.18 eV, or 65% of their measured size, and 8 of the 8 over 0.3 eV had the right sign. Ag's mean barrier in CuZr was 32% over a doubtful measurement that we had set aside beforehand. No solution energy was checked. Sites differ, so in nitrides and carbides a case's mean solution energy has a standard error of about 0.24 eV (34% of its typical size), and its mean barrier one of 0.23 eV (18%). In other hosts those are 0.16 eV (26%) and 0.18 eV (16%)."], "members": [{"member": "amorphous Co₅₀Zr₅₀"}, {"member": "amorphous Ni₅₀Zr₅₀", "note": "In 2 of 6 places it took a host atom's site.", "r²SCAN": 1.35, "PBEsol": 1.32, "RPBE": 1.22}, {"member": "amorphous Cu₅₀Zr₅₀", "note": "In 1 of 6 places it took a host atom's site.", "r²SCAN": 0.88, "PBEsol": 0.92, "RPBE": 0.84}]}, {"quantity": "the mean energy at that hop's top, against the guest's element, in eV", "methods_and_checks": ["Plane-wave PAW DFT, on paths that a learned potential proposed, in cells of 100 to 120 atoms that learned potentials quenched. The other methods are single points on them, and PBEsol's and RPBE's are scaled to their own volumes. This missed its check. In 16 scored cases in glasses of metals alone, the main method's mean barrier was on average 48% from the measured activation energy of diffusion (Hahn et al., 1987; Dörner and Mehrer, 1991; Sharma et al., 1994; Faupel et al., 2003; Rigoni et al., 2024), and too low in all, where our mark was 20%. So these single hops' barriers and rates shouldn't be taken for those of long-range diffusion. Changes between guests in one glass were off by a mean of 0.18 eV, or 65% of their measured size, and 8 of the 8 over 0.3 eV had the right sign. Ag's mean barrier in CuZr was 32% over a doubtful measurement that we had set aside beforehand. No solution energy was checked. Sites differ, so in nitrides and carbides a case's mean solution energy has a standard error of about 0.24 eV (34% of its typical size), and its mean barrier one of 0.23 eV (18%). In other hosts those are 0.16 eV (26%) and 0.18 eV (16%)."], "members": [{"member": "amorphous Co₅₀Zr₅₀"}, {"member": "amorphous Ni₅₀Zr₅₀", "note": "In 2 of 6 places it took a host atom's site.", "r²SCAN": 1.97, "PBEsol": 1.93, "RPBE": 1.88}, {"member": "amorphous Cu₅₀Zr₅₀", "note": "In 1 of 6 places it took a host atom's site.", "r²SCAN": 2.09, "PBEsol": 2.07, "RPBE": 1.96}]}]}